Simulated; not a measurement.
{"formula": "MgSn2", "space_group": "R-3m", "property": "Bader charges", "method": {"name": "r²SCAN, with Bader's analysis of the density", "program": "our DFT code", "known_error": "In our tests on over 100 crystals, our DFT code's and VASP's mean charges of an element differed by 0.01 e in the median, and by about 0.3 e at most, in perchlorates, where our DFT code's match a calculation with all the electrons."}, "notes": ["A Bader charge is not an oxidation state: in a salt it's usually smaller, and in an alloy it also counts how the atoms share the space.", "Our own script averages the atoms' charges, and gives any maximum of the density on a bond between two like atoms of a non-metal or metalloid to those atoms.", "Electrons between the atoms, as in an electride, count as an atom's unless the density has a maximum there.", "The values leave out spin–orbit coupling.", "The remaining notes are on the crystal's structure and ground state.", "r²SCAN puts grey tin, the reference for Sn, about 0.1 eV per atom too far below white tin, the metal (against the real difference in Mehl et al., arXiv:2010.07168). So a metal's formation energy can be about 0.1 eV too high for each Sn atom, as our fit to measured intermetallics also finds, with a wide scatter. That changes its energy above the hull only where elemental Sn is a competing phase."], "caution": "The crystal's structure or ground state is in some doubt; see the notes after the results.", "values": {"mean_charges_e": {"Mg": 1.51, "Sn": -0.76}, "mean_basin_volumes_Å3": {"Mg": 7.7, "Sn": 37.6}}, "structure": {"cell": {"a": 4.524, "c": 14.033}, "sites": [["Mg", "3a", 0, 0, 0], ["Sn", "6c", 0, 0, 0.2197]], "relaxed_in": "r²SCAN", "starting_structure": "a guess, made by putting other elements into a known structure and scaling its cell"}, "ground_state": {"method": "r²SCAN", "program": "our DFT code", "energy_above_hull_meV_per_atom": 94, "magnetic_order": "none"}, "notes_on_the_results": {"notes": ["The remaining notes are on the crystal's structure and ground state.", "The crystal's relaxation moved far from the starting structure."]}, "run_times": {"this_property": ["Our DFT code, r²SCAN single point with Bader charges (3 atoms, 2,700 k-points): 11 s on 4 vCPUs (AMD EPYC)."]}}